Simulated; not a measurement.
{"formula": "BaFe2(P2O7)F2", "space_group": "Pmmn", "property": "dielectric response", "method": {"name": "r²SCAN+U (U = 2.5 eV on Fe) finite displacements for the vibrations and the Born charges, by forces and Berry phases, and HSE06 perturbation theory for the electronic permittivity, at 0 K, in its magnetic order", "program": "dft", "known_error": "In our tests of this method on magnetic insulators in which HSE06 gave a value, most of them with a U, the electronic permittivity was typically 5% from the measured one (12 crystals, whose mean errors reached 10%), and the static one typically 7% (15, many measured at room temperature, whose mean errors reached 21%)."}, "notes": ["Perturbation theory here doesn't take r²SCAN with spin, so the electronic permittivity is HSE06's, on the same structure.", "The indices and the reflectance, at normal incidence, hold well below the gap and above the vibrations, and the polarisability is by Clausius and Mossotti's relation. A single permittivity is a mean over directions, and the single index and the reflectance follow from the mean electronic permittivity. The principal indices are listed lowest first, and the birefringence is their spread.", "Tensors have x along a and y in the plane of a and b, and a Born tensor is that of the atom at its site's listed position, with a row for each direction of the field. An element's sites are numbered in the structure's order.", "The listed frequencies are harmonic, at Γ and transverse, with each degenerate set given once. Stability away from Γ wasn't calculated.", "The remaining notes are on the crystal's structure and ground state.", "In our tests on oxides, the gap in r²SCAN with a U missed measured ones by 0.5 eV on average, and was about as often too wide as too narrow.", "r²SCAN+U can choose the wrong magnetic order, or give one to a crystal that really has none."], "structure": {"origin_choice": 2, "cell": {"a": 6.888, "b": 11.848, "c": 4.595}, "sites": [["Ba", "2a", 0.25, 0.25, 0.3913], ["Fe", "4c", 0, 0, 0], ["P", "4e", 0.25, 0.6257, 0.5134], ["O", "2b", 0.25, 0.75, 0.3702], ["O", "4e", 0.25, 0.5476, 0.2521], ["O", "8g", 0.0657, 0.6167, 0.6925], ["F", "4e", 0.25, 0.1135, 0.8688]], "relaxed_in": "r²SCAN+U (U = 2.5 eV on Fe)", "starting_structure": "a measured one from the Crystallography Open Database"}, "values": {"static_permittivity": 8.52, "electronic_permittivity": 2.66, "ionic_permittivity": 5.86, "refractive_index": 1.63, "principal_refractive_indices": [1.623, 1.625, 1.646], "birefringence": 0.023, "reflectance_below_the_gap": 0.058, "electronic_polarisability_Å3_per_formula_unit": 16.0, "static_permittivity_tensor": [[8.24, 0, 0], [0, 9.06, 0], [0, 0, 8.26]], "electronic_permittivity_tensor": [[2.71, 0, 0], [0, 2.64, 0], [0, 0, 2.63]], "born_charges_e": [{"site": "Ba", "mean": 2.74, "tensor": [[2.92, 0, 0], [0, 2.89, 0], [0, 0, 2.4]]}, {"site": "Fe", "mean": 2.31, "tensor": [[2.47, -0.29, -0.13], [-0.25, 2.05, 0.34], [0.2, 0.48, 2.41]]}, {"site": "P", "mean": 3.61, "tensor": [[3.52, 0, 0], [0, 3.81, -0.15], [0, 0.51, 3.49]]}, {"site": "O1", "mean": -1.83, "tensor": [[-1.01, 0, 0], [0, -3.35, 0], [0, 0, -1.12]]}, {"site": "O2", "mean": -1.66, "tensor": [[-1.5, 0, 0], [0, -1.46, -0.66], [0, -0.65, -2.03]]}, {"site": "O3", "mean": -1.72, "tensor": [[-2.11, -0.02, 0.57], [-0.11, -1.42, 0.4], [0.52, 0.3, -1.63]]}, {"site": "F", "mean": -1.27, "tensor": [[-1.23, 0, 0], [0, -1.31, 0.14], [0, 0.14, -1.26]]}], "infrared_active_frequencies_cm-1": [63, 69, 90, 109, 114, 146, 151, 160, 194, 194, 199, 207, 211, 236, 249, 264, 270, 277, 286, 293, 329, 370, 423, 467, 497, 502, 539, 610, 614, 730, 929, 1016, 1059, 1117, 1118, 1134], "permittivity_that_each_adds": [0.26, 0.77, 0.26, 0.71, 0.25, 0.08, 0.02, 0.32, 0.06, 0.5, 0.29, 0.41, 0.1, 0.0, 0.21, 0.3, 0.18, 0.09, 0.21, 0.0, 0.0, 0.02, 0.0, 0.05, 0.07, 0.06, 0.17, 0.0, 0.05, 0.02, 0.14, 0.0, 0.01, 0.01, 0.13, 0.11], "other_optical_frequencies_cm-1": [57, 83, 91, 103, 112, 119, 134, 156, 163, 176, 182, 182, 183, 185, 192, 199, 201, 232, 236, 247, 264, 266, 268, 279, 350, 397, 433, 453, 494, 494, 497, 560, 573, 573, 596, 601, 725, 1001, 1018, 1059, 1099, 1103, 1112, 1134, 1142], "highest_polar_longitudinal_frequency_cm-1": 1209}, "ground_state": {"method": "r²SCAN+U", "program": "dft", "energy_above_hull_meV_per_atom": 0, "magnetic_order": "antiferromagnetic"}, "notes_on_the_results": {"notes": ["Of the 5.86 that the ions add to the mean permittivity, 0.77 comes from the vibration at 69 cm⁻¹ (kinetic energy 69% Ba, 12% O and 11% Fe), 0.71 from that at 109 cm⁻¹ (59% Ba, 17% O, 10% Fe and 10% P) and 0.50 from that at 194 cm⁻¹ (74% F and 23% Fe). The lowest vibration that adds 0.1 or more is at 63 cm⁻¹ (43% O, 30% Fe and 17% P), and adds 0.26. The polar vibrations' mean frequency, weighted by what each adds and taken over inverse squares, is 120 cm⁻¹.", "The lowest optical vibration's kinetic energy is 99% Ba, and the highest one's 56% O and 43% P.", "The structure's symmetry forbids piezoelectricity.", "For comparison, the crystal was relaxed again and calculated wholly in PBEsol, with a U of 3.5 eV on Fe. Its volume there is 0.8% smaller. That gives a mean electronic permittivity of 2.95 and a static one of 10.0, with the lowest vibration at 52 cm⁻¹. That relaxation, and any run in PBEsol with phonons or Berry phases, count in this record's times, but not in its values."]}, "run_times": {"this_property": ["r²SCAN+U finite-difference Γ-point phonons with their ground state (56 atoms, 18 k-points, spin-polarised): 1.8 h on 16 vCPUs (AMD EPYC).", "r²SCAN+U single point with Berry-phase polarisation, 28 runs (56 atoms, 24 k-points, spin-polarised): 3.8 to 10 min each on 16 vCPUs, summing to 3.3 h.", "HSE06 single point (56 atoms, 4 k-points, spin-polarised): 12 min on 16 vCPUs (AMD EPYC).", "HSE06 DFPT permittivity and Born charges with their ground state (56 atoms, 4 k-points, spin-polarised): 30 min on 32 vCPUs (Intel Xeon).", "PBEsol+U single point, 3 runs (56 atoms, spin-polarised): from 15 s (18 k-points) to 38 s (48 k-points) on 16 vCPUs, summing to 70 s.", "PBEsol+U search for the lowest filling of the orbitals (56 atoms, 4 k-points, spin-polarised, light settings): 2.0 min on 4 vCPUs (AMD EPYC).", "PBEsol+U relaxation (56 atoms, 18 k-points, spin-polarised, 7 steps): 80 s on 16 vCPUs (Intel Xeon).", "PBEsol+U single point with band energies, 2 runs (56 atoms, 48 k-points, spin-polarised): 45 s (bands at 21 k-points) and 93 s (bands at 45 k-points) on 16 vCPUs.", "PBEsol+U DFPT Γ-point phonons, permittivity and Born charges with their ground state (56 atoms, 18 k-points, spin-polarised): 3.6 h on 16 vCPUs (AMD EPYC).", "Together these used 160 vCPU-hours."]}}